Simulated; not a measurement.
{"formula": "BaCeW2N6", "space_group": "Amm2", "property": "spin–orbit splittings at the band edges", "method": {"name": "r²SCAN with spin–orbit coupling", "program": "dft", "known_error": "In our tests on 11 semiconductors with no atom heavier than tellurium, r²SCAN's split-off energies were typically 5% under the measured ones (in Carrier and Wei, arXiv:cond-mat/0403409), while its gaps are usually too narrow, and its spin splittings have had only one test against measurement (Sakano et al., arXiv:1205.3005)."}, "notes": ["The bands, and so the gap, were made self-consistent with spin–orbit coupling, with no atom moved.", "Coordinates of k are in the reciprocal axes of the conventional cell."], "caution": "Some of these results are doubtful; see the notes after them.", "values": {"r²SCAN_gap_without_the_coupling_eV": 0.24, "r²SCAN_gap_with_the_coupling_eV": 0.24, "valence_top_at": "near k = (0.5, 0.03, 1)", "conduction_bottom_at": "zone-boundary point k = (0, 0, 1)", "valence_spin_splitting_meV": 2, "valence_spin_splitting_coefficient_α_eV_Å": "under 0.05", "conduction_spin_splitting_meV": 0, "conduction_spin_splitting_coefficient_α_eV_Å": 0.25}, "structure": {"cell": {"a": 3.825, "b": 7.816, "c": 9.408}, "sites": [["Ba", "2a", 0, 0, 0], ["Ce", "2a", 0, 0, 0.4274], ["W", "4e", 0.5, 0.2327, 0.7317], ["N", "2b", 0.5, 0, 0.2718], ["N", "2b", 0.5, 0, 0.7959], ["N", "4d", 0, 0.2401, 0.2873], ["N", "4e", 0.5, 0.2086, 0.5432]], "relaxed_in": "r²SCAN", "starting_structure": "a calculated one, made by putting other elements into a structure from the Materials Project or the Crystallography Open Database and relaxing it with the learned potential PET-OMat"}, "ground_state": {"method": "r²SCAN", "program": "dft", "energy_above_hull_meV_per_atom": 0, "magnetic_order": "none"}, "notes_on_the_results": {"notes": ["r²SCAN's gap with the coupling, 0.24 eV, is well under HSE06's with spin–orbit coupling, 0.71, which can make the spin splittings many times too large.", "Without the coupling, neither edge is a threefold level that lies clear of the other bands, so no split-off energy is given.", "Spins at the valence edge: the band's two branches lie 2.1 meV apart. The edge lies 0.022 Å⁻¹ from the zone-boundary point k = (0.5, 0, 1), where time reversal makes them meet, and under 1 meV higher than the band there. Near that point they have no splitting that is linear in k, or one with a coefficient under 0.05 eV Å. The fit gives about 0.046, which is too small to be resolved here.", "Spins at the conduction edge: the band's two branches lie within 1 meV of each other. Near the zone-boundary point k = (0, 0, 1) they part by 2αk, with a linear coefficient α of 0.25 eV Å along [1 0 0], 0.13 along [0 1 0], and next to nothing at right angles to both. The spins circle round the point at right angles to k, in Rashba's pattern. Their component along any one axis makes up at most 80% of their squared length, with each direction of k weighted by its splitting squared. Rashba's pattern makes up 90% of the spins' squared length, with the same weights.", "The remaining notes are on the crystal's structure and ground state.", "In r²SCAN, a gap as narrow as this crystal's is often half the real one, or less."]}, "run_times": {"this_property": ["r²SCAN+SOC single point with band energies (10 atoms, 120 k-points, with a search for the band edges over many further k-points): 28 s on 16 vCPUs (AMD EPYC)."]}}